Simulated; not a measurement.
{"formula": "Tl2CaPbO6", "space_group": "R3", "property": "band gap", "method": {"name": "HSE06, without phonons or spin–orbit coupling, but for the values that name the coupling", "program": "dft", "known_error": "In our tests on 150 semiconductors to which it gave 1 to 4 eV, HSE06 missed the measured gap by 0.3 eV on average, and was up to about 1 eV too narrow in ionic ones."}, "notes": ["The change that spin–orbit coupling makes to the gap is from HSE06 made self-consistent with it.", "Coordinates of k are in the reciprocal axes of the conventional cell."], "values": {"band_gap_eV": 1.32, "gap_type": "direct", "valence_top_at": "Γ", "conduction_bottom_at": "Γ", "least_direct_gap_eV": 1.32, "band_gap_with_spin_orbit_eV": 1.29, "least_direct_gap_with_spin_orbit_eV": 1.29}, "structure": {"cell": {"a": 5.753, "c": 15.095}, "sites": [["Tl", "3a", 0, 0, 0], ["Tl", "3a", 0, 0, 0.4991], ["Ca", "3a", 0, 0, 0.22], ["Pb", "3a", 0, 0, 0.7141], ["O", "9b", 0.0058, 0.7177, 0.6152], ["O", "9b", 0.0357, 0.3542, 0.7777]], "relaxed_in": "r²SCAN", "starting_structure": "a calculated one from the Alexandria database"}, "ground_state": {"method": "r²SCAN", "program": "dft", "energy_above_hull_meV_per_atom": 18, "band_gap_eV": 0.63, "band_gap_with_spin_orbit_eV": 0.59, "magnetic_order": "none"}, "notes_on_the_results": {"notes": ["The valence bands are as high at a point near k = (0, 0, 0.28), to within 0.01 eV.", "The coupling changes the ground state's gap by at most a third, and on average narrows its direct gaps by under a third of the least one, so the bands are taken not to be inverted by it."]}, "run_times": {"this_property": ["HSE06 single point with band energies (10 atoms, 100 k-points, bands at 4 k-points): 55 s on 16 vCPUs (Intel Xeon).", "HSE06+SOC single point with band energies (10 atoms, 100 k-points, bands at 1 k-point): 3.0 min on 16 vCPUs (Intel Xeon).", "Together these used 63 vCPU-minutes."]}}